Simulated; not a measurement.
{"formula": "CoPdPt", "space_group": "C2/m", "property": "Bader charges", "method": {"name": "r²SCAN, with Bader's analysis of the density", "program": "our DFT code", "known_error": "In our tests on over 100 crystals, our DFT code's and VASP's mean charges of an element differed by 0.01 e in the median, and by about 0.3 e at most, in perchlorates, where our DFT code's match a calculation with all the electrons."}, "notes": ["A Bader charge is not an oxidation state: in a salt it's usually smaller, and in an alloy it also counts how the atoms share the space.", "Our own script averages the atoms' charges, and gives any maximum of the density on a bond between two like atoms of a non-metal or metalloid to those atoms.", "Electrons between the atoms, as in an electride, count as an atom's unless the density has a maximum there.", "The values leave out spin–orbit coupling.", "The remaining notes are on the crystal's structure and ground state.", "r²SCAN puts the magnetic metals Cr, Fe and Co too low in energy beside many of their compounds, so one that has been made can seem unstable, most of all where that element is among its competing phases.", "r²SCAN can give a metal moments that are too large, or that the real one lacks, and can choose the wrong order."], "values": {"mean_charges_e": {"Co": 0.57, "Pd": -0.09, "Pt": -0.47}, "mean_basin_volumes_Å3": {"Co": 10.4, "Pd": 14.5, "Pt": 16.9}}, "structure": {"cell": {"a": 8.456, "b": 3.856, "c": 5.417, "beta": 108.62}, "sites": [["Co", "4i", 0.1621, 0, 0.0807], ["Pd", "4i", 0.1724, 0, 0.5929], ["Pt", "4i", 0.4897, 0, 0.2368]], "relaxed_in": "r²SCAN", "starting_structure": "a calculated one from the Alexandria database"}, "ground_state": {"method": "r²SCAN", "program": "our DFT code", "energy_above_hull_meV_per_atom": 36, "magnetic_order": "ferromagnetic"}, "run_times": {"this_property": ["Our DFT code, r²SCAN single point with Bader charges (6 atoms, 972 k-points, spin-polarised): 81 s on 16 vCPUs (Intel Xeon)."]}}